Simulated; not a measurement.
{"formula": "TbCrB4", "space_group": "Pbam", "property": "band gap", "method": {"name": "HSE06, without phonons or spin–orbit coupling", "program": "our DFT code", "known_error": "In our tests HSE06 closed several narrow gaps, of up to 0.3 eV, and an optical one of 0.75 eV. A zero can also be false where the real crystal has a lower symmetry."}, "notes": ["The remaining notes are on the crystal's structure and ground state.", "Tb is calculated as trivalent, with its 4f electrons held in the core, so their moment and levels are left out. Its PAW file is pslibrary's, regenerated with an added f projector that was set by agreement with VASP.", "r²SCAN can give a metal moments that are too large, or that the real one lacks, and can choose the wrong order."], "values": {"band_gap_eV": 0.0}, "structure": {"cell": {"a": 5.951, "b": 11.508, "c": 3.468}, "sites": [["Tb", "4g", 0.1237, 0.1513, 0], ["Cr", "4g", 0.126, 0.4173, 0], ["B", "4h", 0.0252, 0.6907, 0.5], ["B", "4h", 0.1129, 0.5463, 0.5], ["B", "4h", 0.138, 0.9677, 0.5], ["B", "4h", 0.2184, 0.8156, 0.5]], "relaxed_in": "r²SCAN", "starting_structure": "a calculated one from the Materials Project"}, "ground_state": {"method": "r²SCAN", "program": "our DFT code", "energy_above_hull_meV_per_atom": 0, "band_gap_eV": 0.0, "magnetic_order_without_4f_moments": "antiferromagnetic"}, "notes_on_the_results": {"notes": ["The valence and conduction bands overlap, by at least 0.37 eV."]}, "run_times": {"this_property": ["Our DFT code, HSE06 single point with band energies (24 atoms, 64 k-points, bands at 4 k-points, spin-polarised): 12 min on 16 vCPUs (AMD EPYC).", "Our DFT code, HSE06 single point (24 atoms, 64 k-points, spin-polarised): 5.3 min on 16 vCPUs (AMD EPYC).", "Together these used 4.5 vCPU-hours."]}}